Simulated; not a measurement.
{"film": "amorphous In–Ga–Zn oxide (In:Ga:Zn = 2:1:1)", "defect": "an oxygen vacancy", "method": "Plane-wave PAW DFT in VASP 6.6.1, with the potentials In_d, Ga_d_GW, Zn, O and H, at 450 eV, in a periodic amorphous cell of about 72 metal atoms, made self-consistent at the one k-point (¼, ¼, ¼). Each run begins with a rough one in PBEsol, which in a charged cell gives a BRMIX warning, as it starts from neutral atoms. Every run is a single point at a structure that r²SCAN relaxed in our DFT code, in a cell that a learned potential had quenched. A defect's structure is a minimum from a search about one site. It needn't be the lowest there, nor its charge the stable one. The cell has one defect for about 100 O, and a uniform background cancels any charge. Its O are matched to the perfect film's by the least movement, which also names any vacant site, and a distance from the defect is from the nearest of that site and its H. r²SCAN and LAK are meta-GGAs, and HSE06 is a screened hybrid. A hyperfine coupling, as ESR or ENDOR sees it, is between the cell's one unpaired electron and a nucleus, with the atoms at rest, scalar relativity and no spin–orbit coupling. It has an isotropic (Fermi contact) part and a dipolar one, and its principal values include both. The core's polarisation is included for O, and left out for the metals. The nuclear g-factors are 5.586 for ¹H, −0.758 for ¹⁷O, 1.231 for ¹¹⁵In, 1.344 for ⁶⁹Ga and 0.350 for ⁶⁷Zn, from PySCF's table. An atom's spin is that within its own sphere, so the atoms' spins add up to less than one, and H's small sphere holds only about 37% of a neutral H atom's. The spread is the share of the atoms over which the spin lies, by the participation ratio of their spins' sizes. The pattern's standard deviation is that in field of all the ESR lines together, resolved splittings included, from the couplings of all the cell's In, Ga and H, taken as those isotopes, over all directions, at a g of 2 and in a much greater field. It isn't one line's width, and where one nucleus gives most of it, ESR may see separate lines. In, Ga and Zn count as bonded to O within 2.65, 2.35 and 2.5 Å, and to H within 2.45, 2.2 and 2.25, and H to O within 1.3. Sites with no such form, which can be most of them, give no value. Two sites that lead to one form count once, and a quantity is over those that have it in all its methods.", "film's_making": "The film is modelled by 8 cubic, periodic and stoichiometric cells of 171 atoms, with no surface and no hydrogen of their own. A learned potential cooled each from a melt, at 10 K/ps from 1,900 to 700 K, at no pressure. r²SCAN relaxed the cells to zero pressure, though a cube keeps a shear stress of about 1 GPa, and aged them: it put a vacancy (neutral, and +2) or a proton at each O, or a hydride beside each metal atom, relaxed, undid that and relaxed again, and kept any form that was over 0.04 eV lower with no O–O or metal–metal bond. A wider search can still find lower ones. A sputtered or ALD film isn't made so, and its structure may differ.", "known_errors": "Such a form is almost never the stable one, and many sites have none. Of about 2,100, 99% lay over the mean of the two neighbouring charges in HSE06, and a neutral H atom by 1.7 to 3.2 eV. In eight small radicals in r²SCAN, each element's largest principal values were on average within 3% of those of PySCF with all electrons. In another, whose spin lies in a p orbital of O, r²SCAN's isotropic part there was 50% too large, and HSE06's 4%. At a Zn with spin in its d shell, the core's term that is left out can exceed the isotropic coupling. In six defects' cells in r²SCAN, four k-points moved the largest isotropic coupling by at most 3%, though in three the gap closed, so a larger cell, which wasn't tried, might not hold the electron so. LAK's and HSE06's values are at r²SCAN's structure, and would differ at their own. No second code has repeated a film.", "lab_check": "Against the largest principal values at ten nuclei, of interstitial Zn in ZnSe, H in CaF₂, muonium in MgO and the radicals ZnH, GaO and InO, HSE06's median miss was 5%, with eight within 30%, which passes our bars of 15% and three quarters. r²SCAN's was 5%, and LAK's 6%. But the only Ga and In among them, in GaO and InO, were 46 and 68% too small in HSE06, 30 and 44% in r²SCAN, and 10 and 12% in LAK. We found no measured coupling of a vacancy, or in a film.", "summary_of": "Hyperfine couplings", "density_g/cm³": 6.1, "cells": 8, "the standard deviation of the whole ESR pattern at charge +1, in mT": {"values": 25, "how_many_of_those_are_of_a_form_that": {"is shallow in r²SCAN, and may ionise in a larger cell": 12, "lies over another that a wider search found at its site": 4}, "mean": {"r²SCAN": 215.2, "LAK": 214.0, "HSE06": 231.7}, "standard_deviation": {"r²SCAN": 115.8, "LAK": 121.7, "HSE06": 125.8}, "least": {"r²SCAN": 50.3, "LAK": 45.0, "HSE06": 61.9}, "most": {"r²SCAN": 417.6, "LAK": 420.7, "HSE06": 443.8}}, "¹¹⁵In's isotropic coupling at the metal with the most spin at charge +1, in MHz": {"values": 18, "how_many_of_those_are_of_a_form_that": {"is shallow in r²SCAN, and may ionise in a larger cell": 9, "lies over another that a wider search found at its site": 3}, "mean": {"r²SCAN": 2487, "LAK": 2510, "HSE06": 2694}, "standard_deviation": {"r²SCAN": 973, "LAK": 1033, "HSE06": 1046}, "least": {"r²SCAN": 1290, "LAK": 1203, "HSE06": 1409}, "most": {"r²SCAN": 4032, "LAK": 4073, "HSE06": 4307}, "mean_by_the_atom's_neighbours,_or_for_a_hydroxyl's_H_by_its_O's": {"4 O (11 values)": {"r²SCAN": 2843, "LAK": 2899, "HSE06": 3062}, "5 O (7 values)": {"r²SCAN": 1927, "LAK": 1900, "HSE06": 2116}}}, "⁶⁹Ga's isotropic coupling at the metal with the most spin at charge +1, in MHz": {"values": 5, "how_many_of_those_are_of_a_form_that": {"lies over another that a wider search found at its site": 1, "is shallow in r²SCAN, and may ionise in a larger cell": 1}, "mean": {"r²SCAN": 1637, "LAK": 1703, "HSE06": 1679}, "standard_deviation": {"r²SCAN": 603, "LAK": 647, "HSE06": 633}, "least": {"r²SCAN": 617, "LAK": 598, "HSE06": 613}, "most": {"r²SCAN": 2224, "LAK": 2303, "HSE06": 2304}}}